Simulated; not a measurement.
{"formula": "CaYMgAg", "space_group": "P4mm", "property": "optical response and colour of a metal", "method": {"name": "r²SCAN", "program": "dft", "known_error": "In our tests on 21 metals, its reflectance near 633 nm missed the measured one by 4 percentage points in the median, but by 19 to 28 in copper, TiN and AuAl₂, and in an earlier test by 38 in VN."}, "notes": ["The spectrum is that of independent particles, without local fields or spin–orbit coupling. The free electrons' damping isn't calculated, but taken as 0.1 eV. The transitions between bands are smeared by 0.1 eV, and their lifetimes, which would smooth peaks and dips, are left out.", "A reflectance is a flat surface's at normal incidence, and the colour is that of its mirror reflection in daylight. They and ε are means over polarisations. The film is free-standing and has that mean ε, and the sunlight is AM1.5G. The sphere is far smaller than the wavelength, and a value for a range is a mean over photon energy. The dip is the lowest clear local minimum from 390 to 750 nm, and its place is only rough.", "r²SCAN puts the filled d bands of Ag too high, so any transitions from them begin too low, in a true metal by some tenths of an eV.", "The lowest plasmon is taken as the first energy at which ε₁ rises through zero with an ε₂ under 2, or under 5 if that zero is sharp. The strongest peak of energy loss can lie far higher. Over 8 eV ε₁ often grazes zero, so the plasmon can be many eV wide, and another zero could have counted. Its energy hasn't been tested against measurement."], "structure": {"cell": {"a": 3.725, "c": 7.73}, "sites": [["Ca", "1a", 0, 0, 0], ["Y", "1a", 0, 0, 0.4575], ["Mg", "1b", 0.5, 0.5, 0.717], ["Ag", "1b", 0.5, 0.5, 0.2496]], "relaxed_in": "r²SCAN", "starting_structure": "a calculated one from the Alexandria database"}, "values": {"unscreened_plasma_energy_of_free_electrons_eV": 3.83, "least_unscreened_plasma_energy_over_polarisations_eV": 3.26, "polarisation_of_plasmon_and_onset": "across c", "lowest_plasmon_eV": 10.62, "interband_onset_eV": null, "reflectance_percent": {"450 nm": 49, "550 nm": 48, "633 nm": 53, "650 nm": 55}, "permittivity_at_633_nm": {"ε1": -4.3, "ε2": 8.4}, "dip_in_reflectance": {"wavelength_nm": 510, "reflectance_percent": 44}, "interband_ε2": {"0.5 eV": 74, "0.75 eV": 51, "1 eV": 28, "1.25 eV": 15, "1.5 eV": 9.7, "2 eV": 8.4, "3 eV": 6.6, "5 eV": 3.7}, "plasmonic_quality_−ε1/ε2_at_633_nm": 0.51, "colour_CIELAB": {"L*": 75, "a*": 5, "b*": 0, "C*": 5}, "sunlight_absorbed_by_an_opaque_piece_percent": 37, "daylight_through_a_10_nm_film_percent": 44, "width_of_hyperbolic_range_eV": 0.0, "absorption_of_a_small_sphere_in_water_um2_per_um3": {"400 to 700 nm": 31, "700 to 1350 nm": 7.3}, "mean_interband_ε2_from_800_to_2500_nm": 33}, "ground_state": {"method": "r²SCAN", "program": "dft", "energy_above_hull_meV_per_atom": 28, "magnetic_order": "none"}, "notes_on_the_results": {"notes": ["The free electrons' plasma energy is 3.83 eV (4.1 across c and 3.3 along c). The plasmon is given for light polarised across c, where the crystal conducts best. With the transitions between bands, the lowest plasmon lies at 10.62 eV, where that polarisation's ε₁ rises through zero and ε₂, with the free electrons' part, is 0.43.", "For light polarised across c, the ε₂ of the transitions between bands is already over 1 at 0.3 eV, the lowest energy that is looked at, so no onset is given. A clear window, in which it stays under 1 just above the plasmon, is looked for only where the plasmon lies under 5 eV.", "At 633 nm, depending on the polarisation, it reflects 52% across c and 55% along c, a contrast of 3 points.", "Between 0.5 and 5 eV, a small sphere of it in water absorbs with its most prominent peak at 4.52 eV, where its cross-section for each volume is 102 μm² per μm³ and ε is −1.8 + 3.8i for the polarisation that absorbs most. The sphere's plasmon needs ε₁ near −3.5 and a small ε₂."]}, "run_times": {"this_property": ["r²SCAN single point with independent-particle optics (4 atoms, 512 k-points, 68 bands, k·p interpolation between the k-points): 38 s on 4 vCPUs (AMD EPYC)."]}}